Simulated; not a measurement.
{"formula": "AuIrS2", "space_group": "R-3m", "property": "Bader charges", "method": {"name": "r²SCAN, with Bader's analysis of the density", "program": "our DFT code", "known_error": "In our tests on over 100 crystals, our DFT code's and VASP's mean charges of an element differed by 0.01 e in the median, and by about 0.3 e at most, in perchlorates, where our DFT code's match a calculation with all the electrons."}, "notes": ["A Bader charge is not an oxidation state: in a salt it's usually smaller, and in an alloy it also counts how the atoms share the space.", "Our own script averages the atoms' charges, and gives any maximum of the density on a bond between two like atoms of a non-metal or metalloid to those atoms.", "The values leave out spin–orbit coupling.", "The remaining notes are on the crystal's structure and ground state.", "The gap in r²SCAN is typically 20 to 30% too narrow, by our tests."], "structure": {"cell": {"a": 3.582, "c": 20.759}, "sites": [["Au", "3a", 0, 0, 0], ["Ir", "3b", 0, 0, 0.5], ["S", "6c", 0, 0, 0.1109]], "relaxed_in": "r²SCAN", "starting_structure": "a calculated one from the Open Quantum Materials Database"}, "values": {"mean_charges_e": {"Au": 0.15, "Ir": 0.62, "S": -0.38}, "mean_basin_volumes_Å3": {"Au": 26.4, "Ir": 15.7, "S": 17.4}}, "ground_state": {"method": "r²SCAN", "program": "our DFT code", "energy_above_hull_meV_per_atom": 0, "magnetic_order": "none"}, "run_times": {"this_property": ["Our DFT code, r²SCAN single point with Bader charges (4 atoms, 578 k-points): 7 s on 4 vCPUs (AMD EPYC)."]}}